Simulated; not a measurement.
{"formula": "KSnO2", "space_group": "P-1", "property": "Mössbauer parameters", "of": {"nucleus": "119Sn"}, "method": {"name": "r²SCAN", "program": "dft", "known_error": "In our tests its isomer shifts missed 27 measured ones by 0.12 mm/s on average, and its splittings were typically a quarter off, and too large for tin(II)."}, "notes": ["The parameters are for atoms at rest. Velocities are for the γ ray of 23.87 keV. The splitting has the sign of eQVzz, for the excited level's tabulated quadrupole moment Q of −132 mb (Stone, IAEA, INDC(NDS)-0833, 2021). A site's number counts its element's sites in the structure's order.", "The isomer shift is against CaSnO₃ or SnO₂, from the density at the nucleus by a straight line that is fitted to the measured shifts of 27 sites. How well it ranks similar crystals hasn't been tested.", "Spin–orbit coupling is left out, which can move the gradients at and beside Sn. In our tests it moved some heavy elements' by next to nothing, and Bi's in Bi₂Se₃ by over half.", "The remaining notes are on the crystal's structure and ground state.", "The gap in r²SCAN is typically 20 to 30% too narrow, by our tests."], "structure": {"cell": {"a": 6.613, "b": 6.667, "c": 7.408, "alpha": 96.63, "beta": 115.55, "gamma": 101.63}, "sites": [["K", "2i", 0.2273, 0.0191, 0.2356], ["K", "2i", 0.258, 0.554, 0.5145], ["Sn", "2i", 0.2385, 0.509, 0.0006], ["Sn", "2i", 0.2935, 0.1105, 0.7617], ["O", "2i", 0.0169, 0.3309, 0.0911], ["O", "2i", 0.0887, 0.3106, 0.7173], ["O", "2i", 0.4533, 0.7073, 0.2888], ["O", "2i", 0.4806, 0.3092, 0.0585]], "relaxed_in": "r²SCAN", "starting_structure": "a calculated one from the Materials Project"}, "values": {"sites": {"Sn1": {"isomer_shift_mm_per_s": 0.38, "quadrupole_splitting_mm_per_s": -0.87, "Vzz_1e21_V_per_m2": 9.64, "asymmetry": 0.75, "Vzz_axis": "at 86° to its shortest bond (to O)"}, "Sn2": {"isomer_shift_mm_per_s": 2.37, "quadrupole_splitting_mm_per_s": 2.59, "Vzz_1e21_V_per_m2": -30.0, "asymmetry": 0.5, "Vzz_axis": "at 52° to its shortest bond (to O)"}}, "mean_isomer_shift_mm_per_s": 1.38}, "ground_state": {"method": "r²SCAN", "program": "dft", "energy_above_hull_meV_per_atom": 26, "magnetic_order": "none"}, "notes_on_the_results": {"notes": ["By Löwdin's projections, Sn1's valence shell holds 0.89 s and 1.52 p electrons, of which the p orbital along the axis of Vzz holds 0.50 electrons, and the two across it 0.51 each on average; Sn2's valence shell holds 1.51 s and 1.70 p electrons, of which the p orbital along the axis of Vzz holds 0.80 electrons, and the two across it 0.45 each on average. These counts move charge from anions to cations, so they compare only between sites with like neighbours, and to about 0.03 electron. In our tests such counts followed large changes of a gradient, but not always those of about 10%. In a few test crystals an s electron was worth about +3.6 mm/s of shift, and a p electron −0.4."]}, "run_times": {"this_property": ["r²SCAN single point with electric field gradients (16 atoms, 150 k-points): 22 s on 16 vCPUs (Intel Xeon).", "r²SCAN single point (16 atoms, 150 k-points): 16 s on 16 vCPUs (Intel Xeon).", "Together these used 10 vCPU-minutes."]}}